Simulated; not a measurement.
{"material": "amorphous Ta₇₆Ti₂₄ oxide", "family": "amorphous high-κ oxides", "design": {"base": "Ta", "second": "Ti", "second_percent": 24, "third": null, "third_percent": 0, "fourth": null, "fourth_percent": 0, "nitrogen": 0}, "nominal_atomic_percent": {"O": 70.41, "Ta": 22.49, "Ti": 7.1}, "method": "One cell of this glass, which learned potentials quenched from the melt and DFT then relaxed. One cell's values scatter about the glass's. Springs kept the hot anions from pairing. So fast a quench leaves more disorder than a real glass has, and the composition may really crystallise or unmix. VASP then calculated the cells in r²SCAN+rVV10 at one k-point, without spin. A cell counts as relaxed if no force is over 0.15 eV/Å. A learned potential proposes how the ions follow a strain or a field, and directions in which it slides are pinned. That can leave one cell's modulus a fifth too high. The moduli are Voigt's averages, an upper bound. Neighbours are counted within 1.32 times the cation's usual distance to its three nearest anions, and their means are over the cations. The mean bond length averages each kind of bond's median. The formation energy is from the elements' crystals and molecules, whose runs had their own cutoff and k-meshes, with no correction. The electrons' responses are plain r²SCAN's. The spectrum is of independent electrons on a finer mesh, with the empty bands raised by HSE06's shift. Tauc's line is fitted where α is 30,000 to 200,000 per cm, and no gap is given where it ends well below the cells' lowest transitions. The index is at 633 nm, from ε∞ in a finite field, with that spectrum's dispersion.", "check_against_measurements": {"summary": "Against measurements on dense films and bulk glasses of oxides and oxynitrides, this method's mean error, and its root-mean-square error in a change, were: density 1% low and 5% (45 cases); Young's modulus 18% low and 21% (29 cases); index 1% high and 3% (34 cases); dielectric constant κ 3% low and 37% (76 cases); Tauc gap 13% low and 23% (31 cases, and 1 with no value). Over amorphous materials of all sorts, they were 1% high and 2% for 50 bond lengths, and 1% high and 13% for 53 coordination numbers. No formation energy or thermal conductivity was compared.", "properties": {"density": {"bar": "met", "least_change_taken_as_resolved": "12%"}, "Young's modulus": {"bar": "missed, with an error in a change of 21% (23% among films), against a bar of 11% and 64% for predicting no change", "least_change_taken_as_resolved": "26%"}, "refractive index": {"bar": "missed, with an error in a change of 4.1% among films, against a bar of 3.5% and 19% for predicting no change", "least_change_taken_as_resolved": "7%"}, "dielectric constant κ": {"bar": "missed, with an error in a change of 37% (45% among films), against a bar of 15% and 90% for predicting no change", "least_change_taken_as_resolved": "57%"}, "Tauc gap": {"bar": "missed, with an error in a change of 23%, against a bar of 9% and 39% for predicting no change", "least_change_taken_as_resolved": "26%"}, "mean bond length": {"bar": "missed, with an error in a change of 2.7% among films, against a bar of 2% and 22% for predicting no change", "least_change_taken_as_resolved": "4%"}, "mean coordination number": {"bar": "missed, with an error in a change of 13% (15% among films), against a bar of 10% and 69% for predicting no change", "least_change_taken_as_resolved": "17%"}}}, "atoms_in_the_cell": {"O": 69, "Ta": 22, "Ti": 7}, "density_g_per_cm3": 6.998, "youngs_modulus_gpa": 95.502, "mean_coordination": 5.517, "mean_bond_length_angstrom": 1.94, "formation_energy_ev_per_atom": -3.074, "bulk_modulus_gpa": 72.829, "shear_modulus_gpa": 37.263, "failures": [], "structure_from_the_learned_potential": {"cubic_cell_side_angstrom": 10.938, "positions_angstrom": {"O": [[6.06, 0.857, 1.503], [4.516, 5.72, 8.829], [5.489, 8.458, 8.594], [7.846, 9.698, 1.883], [0.054, 3.185, 9.987], [1.075, 5.334, 6.18], [9.633, 10.012, 6.623], [7.639, 2.487, 7.017], [6.243, 4.289, 5.495], [3.105, 7.684, 7.542], [4.877, 2.763, 7.471], [0.712, 9.862, 4.068], [1.103, 10.12, 1.347], [9.804, 3.516, 2.585], [6.392, 6.234, 6.808], [3.654, 7.199, 0.913], [1.739, 2.439, 8.156], [9.11, 9.13, 4.05], [2.506, 8.864, 10.172], [4.008, 5.424, 5.744], [1.213, 6.317, 9.048], [10.194, 1.305, 7.447], [7.325, 7.525, 4.576], [2.0, 7.78, 5.141], [2.48, 4.184, 10.011], [6.376, 5.444, 3.161], [0.613, 5.387, 1.056], [8.758, 10.319, 9.211], [7.719, 7.627, 10.282], [3.417, 10.138, 4.975], [5.23, 8.291, 5.844], [9.659, 5.648, 10.016], [3.987, 4.52, 1.363], [3.335, 1.001, 9.748], [6.249, 7.813, 2.086], [7.809, 8.396, 7.663], [7.028, 2.786, 3.072], [5.908, 9.478, 10.849], [9.144, 4.813, 7.095], [4.336, 6.758, 3.674], [7.176, 10.51, 6.096], [5.779, 10.584, 3.722], [9.955, 8.289, 1.822], [2.286, 4.791, 3.459], [7.927, 4.444, 0.857], [2.648, 3.027, 5.728], [5.836, 5.74, 0.199], [0.555, 0.457, 9.741], [1.965, 2.535, 0.886], [3.978, 9.656, 1.93], [9.05, 1.353, 4.747], [1.228, 9.534, 7.393], [9.754, 7.146, 6.078], [7.188, 4.745, 8.928], [10.806, 8.669, 9.225], [1.297, 0.613, 5.829], [1.491, 7.685, 2.231], [0.12, 6.113, 3.974], [4.472, 3.382, 3.71], [8.688, 4.889, 4.521], [6.38, 0.25, 9.084], [5.232, 1.529, 5.181], [1.279, 2.232, 3.408], [4.538, 0.043, 7.254], [8.852, 6.289, 2.303], [5.118, 2.927, 9.973], [3.764, 1.506, 2.47], [10.002, 0.758, 2.457], [10.695, 3.238, 5.346]], "Ta": [[4.893, 1.258, 8.711], [7.1, 9.205, 9.327], [5.193, 10.186, 5.628], [8.11, 8.017, 2.766], [2.534, 8.832, 1.155], [7.777, 5.693, 10.395], [5.482, 1.638, 3.219], [8.069, 4.338, 2.799], [2.71, 3.142, 2.563], [1.639, 1.985, 10.024], [10.473, 10.369, 8.477], [5.935, 9.952, 1.674], [4.332, 4.534, 10.279], [10.613, 9.976, 2.594], [8.572, 8.503, 5.975], [4.495, 3.329, 5.707], [1.03, 2.26, 6.43], [0.48, 4.977, 10.2], [4.887, 6.252, 1.904], [1.683, 8.1, 8.689], [8.547, 0.959, 6.414], [5.765, 6.199, 4.926]], "Ti": [[7.456, 4.383, 7.117], [1.815, 9.561, 5.503], [10.198, 5.271, 5.594], [2.175, 5.968, 4.926], [10.921, 6.614, 2.298], [10.411, 2.216, 3.595], [4.852, 7.119, 7.652]]}}, "structure_relaxed_by_dft": {"cubic_cell_side_angstrom": 10.875, "positions_angstrom": {"O": [[6.016, 0.892, 1.468], [4.489, 5.587, 8.71], [5.474, 8.3, 8.588], [7.838, 9.668, 1.808], [0.044, 3.137, 9.906], [1.085, 5.35, 6.207], [9.564, 9.991, 6.576], [7.598, 2.529, 6.944], [6.182, 4.265, 5.467], [3.092, 7.634, 7.444], [4.802, 2.685, 7.458], [0.662, 9.9, 3.982], [1.044, 10.063, 1.28], [9.784, 3.559, 2.604], [6.443, 6.211, 6.757], [3.579, 7.138, 0.875], [1.791, 2.376, 8.125], [9.057, 9.091, 3.984], [2.504, 8.834, 10.074], [4.004, 5.442, 5.762], [1.259, 6.248, 9.01], [10.149, 1.327, 7.404], [7.289, 7.495, 4.511], [1.932, 7.774, 5.079], [2.489, 4.09, 9.958], [6.325, 5.413, 3.122], [0.679, 5.322, 1.077], [8.732, 10.241, 9.22], [7.69, 7.578, 10.3], [3.386, 10.063, 4.879], [5.207, 8.215, 5.809], [9.622, 5.603, 10.015], [3.957, 4.473, 1.348], [3.323, 0.925, 9.778], [6.191, 7.792, 2.058], [7.763, 8.391, 7.628], [7.014, 2.75, 3.125], [5.809, 9.454, 10.76], [9.196, 4.817, 7.147], [4.299, 6.734, 3.655], [7.121, 10.448, 6.021], [5.766, 10.518, 3.681], [9.894, 8.222, 1.752], [2.296, 4.805, 3.466], [7.834, 4.365, 0.882], [2.603, 3.088, 5.715], [5.779, 5.705, 0.177], [0.538, 0.423, 9.704], [1.906, 2.51, 0.92], [3.946, 9.618, 1.914], [9.008, 1.347, 4.712], [1.213, 9.492, 7.324], [9.69, 7.143, 6.037], [7.174, 4.713, 8.867], [10.735, 8.563, 9.141], [1.311, 0.641, 5.776], [1.483, 7.66, 2.232], [0.112, 6.07, 3.97], [4.451, 3.37, 3.705], [8.575, 4.877, 4.596], [6.395, 0.225, 8.967], [5.145, 1.482, 5.172], [1.287, 2.228, 3.438], [4.472, 10.853, 7.237], [8.808, 6.224, 2.283], [5.154, 2.846, 9.943], [3.721, 1.489, 2.458], [9.91, 0.831, 2.358], [10.627, 3.264, 5.323]], "Ta": [[4.855, 1.204, 8.711], [7.073, 9.135, 9.31], [5.135, 10.128, 5.603], [8.065, 7.963, 2.695], [2.503, 8.812, 1.122], [7.749, 5.632, 10.362], [5.447, 1.621, 3.209], [8.026, 4.309, 2.825], [2.703, 3.146, 2.565], [1.628, 1.945, 9.997], [10.419, 10.29, 8.425], [5.9, 9.92, 1.654], [4.343, 4.458, 10.202], [10.464, 9.959, 2.519], [8.489, 8.486, 5.916], [4.462, 3.307, 5.712], [1.005, 2.266, 6.426], [0.513, 4.92, 10.156], [4.821, 6.218, 1.878], [1.675, 8.041, 8.61], [8.488, 0.974, 6.383], [5.749, 6.173, 4.887]], "Ti": [[7.485, 4.429, 7.045], [1.76, 9.558, 5.419], [10.167, 5.265, 5.605], [2.187, 5.97, 4.931], [0.008, 6.567, 2.289], [10.366, 2.208, 3.57], [4.813, 7.032, 7.585]]}}, "run_times": ["melt and quench on the learned potential PET-MAD-S 1.6 (with VASP's single points, to correct its pressure), 6 runs (98 atoms): 5,637 to 8,111 s each on 4 vCPUs (AMD EPYC, Intel Xeon).", "r²SCAN+rVV10 relaxation in VASP, 6 runs (98 atoms): 820 to 6,377 s each on 16 vCPUs (AMD EPYC).", "r²SCAN response to a field in VASP, 4 runs (98 atoms): 1,862 to 3,033 s each on 16 vCPUs (AMD EPYC).", "r²SCAN+rVV10 force constants in VASP, 4 runs (98 atoms): 597 to 1,219 s each on 16 vCPUs (AMD EPYC, Intel Xeon).", "r²SCAN+rVV10 elastic constants in VASP, 6 runs (98 atoms): 972 to 1,801 s each on 16 vCPUs (AMD EPYC, Intel Xeon).", "HSE06 levels in VASP, 4 runs (98 atoms): 188 to 574 s each on 16 vCPUs (AMD EPYC, Intel Xeon).", "r²SCAN optical spectrum in VASP, 4 runs (98 atoms): 743 to 996 s each on 16 vCPUs (AMD EPYC, Intel Xeon)."]}